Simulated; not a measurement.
{"subject": "MgZnO₂ with Sn on 6.25% of the Mg sites (1.3×10²¹ cm⁻³)", "series": ["Dopants on 6.25% of the Mg sites of MgZnO₂ (1.3×10²¹ cm⁻³)", "Sn on Mg in MgZnO₂"], "host": {"name": "MgZnO₂", "space_group": "Pmc2_1", "conventional_vectors_ang": {"a": [-3.265, 0.0, 0.0], "b": [0.0, 5.614, 0.0], "c": [0.0, 0.0, -5.153]}, "about": "Its lattice was relaxed beforehand in our DFT code, with r²SCAN. It's an ordered model of an alloy whose real crystals are usually disordered.", "conduction_edge_at": "Γ", "valence_edge_at": "Γ"}, "cell": {"about": "One neutral dopant in a periodic cell with the undoped lattice, so the dopants form an ordered array, all of them substitutional, with no pairs, clusters or compensating defects. It doesn't show whether so much can be dissolved, or how much of it would be active in a real sample. In particular, one neutral dopant can't form a negative DX centre by taking another's electron.", "formula": "Mg15Zn16O32Sn", "nearest_dopants_apart_ang": 10.0, "vectors_ang": [[6.529, 5.614, 5.153], [-6.529, -5.614, 5.153], [6.529, -5.614, -5.153]]}, "structure": {"method": "r²SCAN in VASP 6.6.1 (our patched build), on a k-mesh of 3×3×3, through Γ, with our own optimiser. PBEsol first relaxed 6 starts with no symmetry in a cell of 64 atoms: the dopant on its site, with its neighbours moved out or in, with a bond broken in either of two ways, and shaken. r²SCAN then relaxed the lowest few there, each with the symmetry that it nearly had, and the best once more with no symmetry and a bond stretched. That search was repeated in a cell of 32 atoms, where free electrons cost more, and its best form, if new, was tried too. A form with less symmetry is taken only if it's lower by about 0.03 eV. In r²SCAN, a dopant whose valence differs from the replaced atom's began with a moment, and unless one is given lost it, or was lower without it. A hybrid's own relaxation, which wasn't run, might trap a carrier that this leaves free.", "known_error": "The search can miss a lower form for a dopant with two or more spare electrons. ", "site": "Mg site, beside 4 O", "point_group": "m", "keeps_the_site's_symmetry": true, "dopant's_move_ang": 0.14, "bonds_ang": ["O 2.120", "O 2.120", "O 2.129", "O 2.702"], "the_replaced_atom's_bonds_ang": ["O 1.957", "O 1.957", "O 1.967", "O 1.973"], "atoms_near_the_dopant_ang": ["Sn 0.000 0.000 0.000", "O 1.666 0.966 0.887", "O -1.666 0.966 0.887", "O 0.000 -1.912 0.936", "O 0.000 -0.023 -2.701", "Zn -1.672 0.962 -2.559", "Zn 1.672 0.963 -2.559", "Zn 1.627 -2.821 0.158", "Zn -1.627 -2.821 0.158", "Mg 3.258 0.034 0.157", "Mg -3.258 0.034 0.157", "Mg 0.000 -1.959 -2.610", "Zn 1.639 2.827 0.154", "Zn -1.639 2.827 0.154", "O 0.000 -0.001 3.456", "Zn 1.627 0.945 2.905", "Zn -1.627 0.945 2.905", "Mg 0.000 -1.890 2.931", "O -1.603 -2.790 -1.840", "O 1.603 -2.790 -1.840", "O -3.240 0.006 -1.818", "O 3.240 0.006 -1.818", "O -1.633 2.800 -1.836", "O 1.633 2.800 -1.836", "O 3.236 -1.831 0.732", "O -3.236 -1.831 0.732", "O 0.000 3.764 0.730"]}, "lattice_strain": {"method": "r²SCAN in VASP 6.6.1 (our patched build): the doped cell's stress, less the undoped cell's and corrected for the plane waves' cutoff and the forces left on its atoms, over the host's stiffness. This is the strain that would free the cell, to first order, averaged over the dopant's orientations. It includes the free carriers' own effect. The bands below are at the undoped lattice, and the gap's further change is the undoped host's under this strain, in r²SCAN.", "known_error": "Against measured lattices, for 17 dopants in Si, Ge, diamond, GaAs, GaSb and two oxides, the median error in the strain over the dopants' density was 0.25 Å³, or 9%, with every sign right, which passed our check. In those oxides, Nb's in SrTiO₃ was 1% too large, and Sn's in In₂O₃ 37% too small. It has no layered host.", "mean_linear_strain_percent": 0.455, "by_axis_percent": {"along a": 0.229, "along b": 0.199, "along c": 0.938}, "linear_strain_over_the_dopants'_density_ang3": 3.44, "gap's_further_change_eV": -0.052}, "bands": {"method": "Each method is a self-consistent run in VASP 6.6.1 (our patched build) on the structure above, with a Gaussian smearing of 0.08 eV and no spin–orbit coupling. Our own script unfolds its orbitals by projecting them on the host's Bloch states. A doped cell's band edge is where most of the weight of the host's edge state has gone, so the dopant's own states may lie in the gap beyond it. Where the dopant splits degenerate states, an edge or valley is the mean of those that fold onto one k-point of the cell. Changes are from the same cell with no dopant, and an edge's own shift is against the mean potential at the cores of the host's atoms beyond the dopant's neighbours. A share on an atom is that of the weight within all the atoms' spheres. Carriers count as free where over half of their orbital (or 35%, if that gives a whole number of them) lies on the host's few states nearest the edge, or nearly all on its nearest dozen, and the edge itself holds some. Two filled orbitals that share one such state evenly count as one. The plane waves reach 430 eV, with the PAW files Mg_GW, O_GW, Sn_d and Zn_GW. Levels are from the doped cell's valence edge, and their ranges are over the k-points that were run. The dopant's own are the states with over a quarter of their weight on it, within the energies that were looked at. For these levels, an edge that isn't well defined is taken as the undoped cell's, aligned by the potential at the cores, or, in a cell with no free carriers or partly filled band, as its lowest empty level, if that is higher.", "known_error": "Which of a dopant's carriers are bound, and its own levels, weren't checked against measurements, and one dopant in a cell can't be a mixture of charge states. Mo on 6.25% of In₂O₃'s In sites has no free electrons here in HSE06, though measured Mo-doped films have 2 to 5×10²⁰ cm⁻³. In our tests on F in ZnO and Al in Si, a cutoff of 620 eV with finer grids moved the meta-GGAs' change of gap, Fermi level and mass by at most 1%. For Al in 54 atoms of Si, a finer k-mesh moved HSE06's by 3%, 1% and under 1%. The array's shape matters. For 147 dopants in two shapes of cell, scaled to one concentration, r²SCAN's change of gap differed by a median of 0.012 eV (28% of it), and for one in ten by over 0.04 eV, or more than its own size.", "HSE06, a screened hybrid": {"k_mesh": "2×2×2, shifted off Γ", "spin": "It was run without spin.", "outcome": "It gives no free carriers.", "undoped_gap_eV": 3.844, "conduction_edge": {"note": "It isn't well defined, since the dopant spreads its weight over levels that lie well apart.", "split_between": [{"shift_eV": -2.057, "weight_percent": 27}, {"shift_eV": 0.518, "weight_percent": 70}]}, "valence_edge": {"shift_eV": -0.019, "weight_kept_percent": 90, "on_the_dopant_percent": 0.1, "split_between": [{"shift_eV": -0.113, "weight_percent": 50}, {"shift_eV": 0.109, "weight_percent": 39}]}, "gap_between_the_cell's_filled_and_empty_bands_at_the_k_points_run_eV": 2.364, "conduction_band_at_the_level_that_one_electron_for_each_dopant_would_reach": {"slope_over_the_undoped_band's": 0.82, "with_only_the_seven_nearest_put_down_to_the_array": 0.81, "with_the_array's_own_slowing": 0.64, "weight_kept_percent": 73, "on_the_dopant_percent": 7.2, "mostly_in_its_shell": "p", "on_the_replaced_atom_when_undoped_percent": 0.6}, "impurity_bands_in_the_gap": [{"mean_eV": 0.11, "range_eV": [0.05, 0.14], "filled_percent": 100, "on_the_dopant_percent": 0, "on_its_neighbours_percent": 22, "can_hold_electrons": 2}, {"mean_eV": 1.98, "range_eV": [1.81, 2.02], "filled_percent": 100, "on_the_dopant_percent": 34, "on_its_neighbours_percent": 51, "can_hold_electrons": 2}], "dopant's_own_levels": [{"shell": "s", "lies": "in the gap", "mean_eV": 1.98, "range_eV": [1.96, 2.02], "filled_percent": 100, "on_the_dopant_percent": 34}], "energies_looked_at_eV": [-1.1, 7.9]}, "r²SCAN, a meta-GGA": {"k_mesh": "3×3×3, through Γ", "spin": "It was run without spin.", "outcome": "It gives no free carriers.", "undoped_gap_eV": 2.658, "conduction_edge": {"note": "It isn't well defined, since the dopant spreads its weight over levels that lie well apart.", "split_between": [{"shift_eV": -1.389, "weight_percent": 34}, {"shift_eV": 0.559, "weight_percent": 63}]}, "valence_edge": {"shift_eV": -0.014, "weight_kept_percent": 90, "on_the_dopant_percent": 0.1, "split_between": [{"shift_eV": -0.112, "weight_percent": 43}, {"shift_eV": 0.088, "weight_percent": 45}]}, "gap_between_the_cell's_filled_and_empty_bands_at_the_k_points_run_eV": 1.686, "conduction_band_at_the_level_that_one_electron_for_each_dopant_would_reach": {"slope_over_the_undoped_band's": 0.83, "with_only_the_seven_nearest_put_down_to_the_array": 0.83, "with_the_array's_own_slowing": 0.65, "weight_kept_percent": 74, "on_the_dopant_percent": 6.7, "mostly_in_its_shell": "p", "on_the_replaced_atom_when_undoped_percent": 0.6}, "impurity_bands_in_the_gap": [{"mean_eV": 0.08, "range_eV": [0.04, 0.12], "filled_percent": 100, "on_the_dopant_percent": 0, "on_its_neighbours_percent": 19, "can_hold_electrons": 2}, {"mean_eV": 1.5, "range_eV": [1.28, 1.54], "filled_percent": 100, "on_the_dopant_percent": 29, "on_its_neighbours_percent": 52, "can_hold_electrons": 2}], "dopant's_own_levels": [{"shell": "s", "lies": "in the gap", "mean_eV": 1.5, "range_eV": [1.28, 1.54], "filled_percent": 100, "on_the_dopant_percent": 29}], "energies_looked_at_eV": [-1.2, 6.7]}, "TASK, a meta-GGA made for band gaps": {"k_mesh": "3×3×3, through Γ", "spin": "It was run without spin.", "outcome": "It gives no free carriers.", "undoped_gap_eV": 3.779, "conduction_edge": {"note": "It isn't well defined, since the dopant spreads its weight over levels that lie well apart.", "split_between": [{"shift_eV": -2.283, "weight_percent": 21}, {"shift_eV": 0.423, "weight_percent": 76}]}, "valence_edge": {"shift_eV": -0.005, "weight_kept_percent": 90, "on_the_dopant_percent": 0.1, "split_between": [{"shift_eV": -0.094, "weight_percent": 51}, {"shift_eV": 0.133, "weight_percent": 37}]}, "gap_between_the_cell's_filled_and_empty_bands_at_the_k_points_run_eV": 2.556, "conduction_band_at_the_level_that_one_electron_for_each_dopant_would_reach": {"slope_over_the_undoped_band's": 0.79, "with_only_the_seven_nearest_put_down_to_the_array": 0.78, "with_the_array's_own_slowing": 0.61, "weight_kept_percent": 71, "on_the_dopant_percent": 8.5, "mostly_in_its_shell": "p", "on_the_replaced_atom_when_undoped_percent": 0.5}, "impurity_bands_in_the_gap": [{"mean_eV": 0.12, "range_eV": [0.08, 0.15], "filled_percent": 100, "on_the_dopant_percent": 0, "on_its_neighbours_percent": 20, "can_hold_electrons": 2}, {"mean_eV": 1.62, "range_eV": [1.5, 1.65], "filled_percent": 100, "on_the_dopant_percent": 29, "on_its_neighbours_percent": 56, "can_hold_electrons": 2}], "dopant's_own_levels": [{"shell": "s", "lies": "in the gap", "mean_eV": 1.62, "range_eV": [1.5, 1.65], "filled_percent": 100, "on_the_dopant_percent": 29}], "energies_looked_at_eV": [-1.2, 7.7]}, "LAK, a meta-GGA made for gaps and bonding": {"k_mesh": "3×3×3, through Γ", "spin": "It was run without spin.", "outcome": "It gives no free carriers.", "undoped_gap_eV": 2.852, "conduction_edge": {"note": "It isn't well defined, since the dopant spreads its weight over levels that lie well apart.", "split_between": [{"shift_eV": -1.487, "weight_percent": 32}, {"shift_eV": 0.548, "weight_percent": 65}]}, "valence_edge": {"shift_eV": -0.011, "weight_kept_percent": 90, "on_the_dopant_percent": 0.1, "split_between": [{"shift_eV": -0.101, "weight_percent": 47}, {"shift_eV": 0.101, "weight_percent": 41}]}, "gap_between_the_cell's_filled_and_empty_bands_at_the_k_points_run_eV": 1.792, "conduction_band_at_the_level_that_one_electron_for_each_dopant_would_reach": {"slope_over_the_undoped_band's": 0.84, "with_only_the_seven_nearest_put_down_to_the_array": 0.83, "with_the_array's_own_slowing": 0.66, "weight_kept_percent": 74, "on_the_dopant_percent": 6.6, "mostly_in_its_shell": "p", "on_the_replaced_atom_when_undoped_percent": 0.6}, "impurity_bands_in_the_gap": [{"mean_eV": 0.09, "range_eV": [0.05, 0.13], "filled_percent": 100, "on_the_dopant_percent": 0, "on_its_neighbours_percent": 20, "can_hold_electrons": 2}, {"mean_eV": 1.58, "range_eV": [1.38, 1.62], "filled_percent": 100, "on_the_dopant_percent": 31, "on_its_neighbours_percent": 52, "can_hold_electrons": 2}], "dopant's_own_levels": [{"shell": "s", "lies": "in the gap", "mean_eV": 1.58, "range_eV": [1.38, 1.62], "filled_percent": 100, "on_the_dopant_percent": 31}], "energies_looked_at_eV": [-1.2, 6.9]}, "agreement": "The methods agree on the number of free carriers."}, "run_times": ["PBEsol relaxation of a doped cell in VASP, 12 runs (32 to 64 atoms): 117 to 1,000 s each on 8 vCPUs (AMD EPYC, Intel Xeon).", "r²SCAN relaxation of a doped cell in VASP, 7 runs (32 to 64 atoms): 580 to 4,257 s each on 32 vCPUs (AMD EPYC, Intel Xeon).", "r²SCAN relaxation of a doped cell in VASP (32 atoms): 2,712 s on 16 vCPUs (AMD EPYC).", "r²SCAN bands of the doped cell in VASP (64 atoms): 568 s on 32 vCPUs (AMD EPYC).", "r²SCAN bands of the undoped cell in VASP (64 atoms): 362 s on 32 vCPUs (Intel Xeon).", "TASK bands of the doped cell in VASP (64 atoms): 624 s on 32 vCPUs (Intel Xeon).", "TASK bands of the undoped cell in VASP (64 atoms): 498 s on 32 vCPUs (AMD EPYC).", "LAK bands of the doped cell in VASP (64 atoms): 479 s on 32 vCPUs (AMD EPYC).", "LAK bands of the undoped cell in VASP (64 atoms): 369 s on 32 vCPUs (AMD EPYC).", "HSE06 bands of the doped cell in VASP (64 atoms): 2,329 s on 32 vCPUs (Intel Xeon).", "HSE06 bands of the undoped cell in VASP (64 atoms): 3,772 s on 32 vCPUs (Intel Xeon).", "r²SCAN stress of the doped cell in VASP (64 atoms): 1,860 s on 16 vCPUs (Intel Xeon).", "r²SCAN stress of the undoped cell in VASP (64 atoms): 757 s on 16 vCPUs (AMD EPYC)."]}